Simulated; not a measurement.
{"formula": "Ba3Al4O9", "space_group": "P-1", "property": "point defect", "of": {"defect": "La on Ba's site", "site": ["Ba", "2i", 0.1764, 0.5607, 0.1523]}, "method": {"name": "HSE06 supercell at one k-point, with the atoms held where r²SCAN left them after a search in PBEsol, and corrected for its size", "program": "VASP 6.6.1, with our DFT code for the band gap and the permittivities, and pydefect 0.10.1 for the correction", "known_error": "Twenty donors' levels were 0.13 eV from measured ones on average, but the eight deeper than 0.1 eV were 0.3 off and the worst 1.2."}, "notes": ["Only the nearest neighbours are listed, so longer bonds may be left out.", "The remaining notes are on the crystal's structure and ground state.", "The gap in r²SCAN is typically 20 to 30% too narrow, by our tests."], "caution": "Some of these results are doubtful; see the notes after them.", "values": {"host_band_gap_eV": 5.42, "stable_charges": null, "transition_levels": [{"charges": "+1/0", "above_valence_band_eV": null, "below_conduction_band_eV": null}]}, "structure": {"cell": {"a": 6.934, "b": 8.154, "c": 9.764, "alpha": 85.05, "beta": 73.61, "gamma": 73.7}, "sites": [["Ba", "2i", 0.0485, 0.0545, 0.1945], ["Ba", "2i", 0.1764, 0.5607, 0.1523], ["Ba", "2i", 0.3032, 0.2176, 0.4627], ["Al", "2i", 0.2607, 0.7221, 0.433], ["Al", "2i", 0.3338, 0.5581, 0.7323], ["Al", "2i", 0.414, 0.1848, 0.8057], ["Al", "2i", 0.4339, 0.8225, 0.9112], ["O", "2i", 0.0386, 0.7902, 0.371], ["O", "2i", 0.2044, 0.6995, 0.6196], ["O", "2i", 0.2317, 0.382, 0.7913], ["O", "2i", 0.2809, 0.0292, 0.8796], ["O", "2i", 0.2953, 0.6813, 0.8825], ["O", "2i", 0.3101, 0.2308, 0.1939], ["O", "2i", 0.3985, 0.5183, 0.3546], ["O", "2i", 0.4162, 0.7982, 0.0947], ["O", "2i", 0.4236, 0.8656, 0.3731]], "relaxed_in": "r²SCAN", "starting_structure": "a guess, made by putting other elements into another crystal's structure, and relaxing or resizing it with learned potentials"}, "ground_state": {"method": "r²SCAN", "program": "our DFT code", "energy_above_hull_meV_per_atom": 0, "magnetic_order": "none"}, "notes_on_the_results": {"notes": ["Charges from +1 to −1 were calculated, in a supercell of 96 atoms whose images lie 12.1 Å apart. There, at one mean-value k-point, away from Γ, VASP relaxed 13 defect structures with PBEsol, and then, with r²SCAN, the best at each charge that the defect held. A relaxation stops, often at its first step in the second functional, once it is predicted to gain under 4 meV more in the first or 8 meV in the second, and that gain is counted. One that runs out of steps may have up to 50 meV left. The size correction (after Kumagai and Oba) uses a static permittivity of 8.7 to 10.1 by axis. Of three sites it is on the one that is lowest at a charge of +1, by 0.02 and 0.15 eV in PBEsol. Its other charges were started only there, and on another site its levels may differ.", "VASP then ran HSE06 on two of the defect's structures and on the perfect cell, with the atoms held. Those are the states that were stable in r²SCAN or might become so, with any other spin that lay lowest in PBEsol but that neither of the two could hold, and the hybrid hasn't tested any other charge. The valence-band top is the perfect cell's highest level, moved by r²SCAN's step from its k-point to the true top, and the gap of 5.4 eV is HSE06's by our DFT code.", "The study in r²SCAN has these doubts. At a charge of 0 the electron settles on La, whose empty 4f levels r²SCAN puts too low, so that charge's energy and levels aren't settled. The hybrid ran only on its structures, so a level beside a charge of 0 isn't settled here either.", "As the Fermi level rises through the gap, the defect's charge seems to go from +1 to 0. (+1/0) isn't settled: at a charge of 0, the study in r²SCAN, with self-interaction taken out, traps its electron, and the hybrid binds it less than that study does, and by under 0.6 eV if at all, on a structure from that study. It isn't known whether the defect can turn negative.", "Counting from the valence-band top, the study from r²SCAN's energies, in the same gap, has (+1/0) at 4.39 eV. That study's energy at a charge of 0 isn't plain r²SCAN's, whose self-interaction tends to spread a carrier. The trapped electron's energy is taken from its orbital, as calculated in the same structure without that carrier. Not all of that study's levels are settled.", "At a charge of +1, it has 6 O at 2.34 to 2.61 Å, where Ba had 6 O at 2.62 to 2.81 Å.", "With self-interaction taken out, the study in r²SCAN traps an electron 1.03 eV from the conduction-band bottom, at a charge of 0. Methods can differ by half an eV or more on such a carrier, even on one structure.", "Where La has a partly filled d or f shell, its levels are less sure, since its structures and spins come from semilocal functionals, and a hybrid too can misplace such a shell. At a charge of −1 the extra electrons spread widely from each of the search's usual starting structures that settled in PBEsol, whose conduction band lies too low. So four distorted starting structures were relaxed again at a k-point where that band lies 0.55 eV higher. None gave a settled structure with those electrons localised in the gap. A DX centre isn't ruled out.", "These further numbers aren't settled. A state at a charge of 0 isn't counted, since a carrier is bound less than in r²SCAN with its self-interaction taken out. If it is counted, then by HSE06's own states, at +1 and 0, (+1/0) lies 0.44 eV inside the conduction band.", "No starting structure put a second electron into the first one's distortion, so a state with two may lie lower than any here, which would deepen its level or add one.", "HSE06 often makes so wide a gap too narrow, by a few tenths of an eV or, in the widest, by over 2 eV, so levels may lie further from one edge or both than is given, and one just inside the true gap may be missed."]}, "run_times": {"this_property": ["Our DFT code, r²SCAN single point (32 atoms, 24 k-points): 9 s on 16 vCPUs (AMD EPYC).", "Our DFT code, HSE06 single point with band energies (32 atoms, 12 k-points, bands at 1 k-point): 2.8 min on 16 vCPUs (AMD EPYC).", "Our DFT code, r²SCAN single point with band energies (32 atoms, 48 k-points, bands at 4 k-points): 15 s on 16 vCPUs (AMD EPYC).", "Our DFT code, r²SCAN DFPT Γ-point phonons, permittivity and Born charges with their ground state (32 atoms, 24 k-points, further k-points of its own for the field's response): 89 s on 16 vCPUs (AMD EPYC).", "pydefect, finite-size charge corrections, 23 runs: 2 to 4 s each on 4 vCPUs, summing to 60 s.", "Its runs, timed or not, include those on the perfect crystal, and the semilocal search for the defect's structures."]}}